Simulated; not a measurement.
{"formula": "Cs3Bi3SnS8", "space_group": "R-3m", "property": "relaxed structure and formation energy", "method": {"name": "r²SCAN+rVV10", "program": "dft"}, "notes": ["A learned potential took the relaxation's first steps, and DFT finished it. No distortion of lower symmetry was looked for, except any that an order of spins or orbitals brings, so the crystal may be unstable against one.", "The values with spin–orbit coupling rest on a further run, with no atom moved. All the others leave it out. In our tests on four compounds of Pb, formation energies lay 0.12 eV per atom below measured enthalpies on average without the coupling, and 0.03 below with it.", "The hull is built from a list of measured and predicted phases of these elements, in the same method. Most of those were relaxed by a learned potential and then loosely by DFT, which in a few left the potential's cell as it was.", "Without spin–orbit coupling, which lowers free atoms of Tl, Pb, Bi and Po, the cohesive energy is too high.", "A label such as S1 counts that element's sites, in the structure's order.", "Our list of phases has no other structure of this formula, so none was compared."], "caution": "Some of these results are doubtful; see the notes after them.", "structure": {"cell": {"a": 8.079, "c": 24.745}, "sites": [["Cs", "9d", 0.5, 0, 0.5], ["Bi", "9e", 0.5, 0, 0], ["Sn", "3a", 0, 0, 0], ["S", "6c", 0, 0, 0.2694], ["S", "18h", 0.1534, 0.8466, 0.0597]], "relaxed_in": "r²SCAN+rVV10", "before_relaxation": {"source": "a calculated one from the Alexandria database", "space_group": "R-3m", "cell": {"a": 8.204, "c": 24.906}, "sites": [["Cs", "9d", 0.5, 0, 0.5], ["Bi", "9e", 0.5, 0, 0], ["Sn", "3a", 0, 0, 0], ["S", "6c", 0, 0, 0.2699], ["S", "18h", 0.1535, 0.8465, 0.0593]]}}, "values": {"formation_energy_eV_per_atom": -0.847, "energy_above_hull_meV_per_atom": 34, "cohesive_energy_eV_per_atom": 3.38, "band_gap_eV": 1.19, "gap_is_direct": false, "least_direct_gap_eV": 1.8, "density_g_per_cm3": 4.99, "volume_Å3_per_atom": 31.08, "magnetic_order": "none", "formation_energy_with_spin_orbit_eV_per_atom": -0.776, "band_gap_with_spin_orbit_eV": 1.17, "least_direct_gap_with_spin_orbit_eV": 1.77, "dimensions_of_bonding": 3, "is_polar": false, "nearest_neighbours_Å": {"Sn–S": 2.61, "Bi–S": 2.82, "Cs–S": 3.45}, "neighbours": {"Cs": "6 S (2 at 3.45 and 4 at 3.47 Å)", "Bi": "6 S (2 at 2.82 and 4 at 2.84 Å) [BiS₆ octahedron, angles 80 to 100°]", "Sn": "6 S at 2.61 Å [SnS₆ octahedron]", "S1": "3 Bi at 2.82 Å and 3 Cs at 3.45 Å", "S2": "1 Sn at 2.61 Å, 2 Bi at 2.84 Å and 2 Cs at 3.47 Å"}, "lowest_mixture_of_other_formulas": [{"formula": "CsBi3S5", "space_group": "Pnma", "share_of_atoms": 0.6, "formation_energy_eV_per_atom": -0.694, "structure_is_from": "the Materials Project"}, {"formula": "Cs2SnS3", "space_group": "C2/m", "share_of_atoms": 0.4, "formation_energy_eV_per_atom": -1.16, "structure_is_by_analogy": true}], "energy_above_that_mixture_meV_per_atom": 34}, "notes_on_the_results": {"notes": ["Through its 6 S, Bi shares edges with 4 Bi and 2 Sn. Through its 6 S, Sn shares edges with 6 Bi. That count leaves out Cs.", "The formation energy is relative to bcc Cs, rhombohedral Bi, grey Sn and orthorhombic S₈.", "No moments survive from a start with parallel spins.", "The band gap is indirect, from the zone-boundary point k = (0.5, 0, 0.5) to Γ. The least direct gap lies at a point near k = (0.14, 0.15, 0.03). Here k is in the reciprocal axes of the conventional cell.", "Spin–orbit coupling narrows the gap in r²SCAN+rVV10 little, if at all. In our tests on such compounds of Pb, Bi or Po, that gap was typically 20 to 30% narrower than HSE06's, which may itself be too wide."], "on_the_method": {"known_error": "On compounds with a large volume per atom in our tests, it missed measured formation enthalpies by 0.06 eV per atom and volumes by 1.7% on average. Its competing phases and elements may have used any of our builds. Put on one zero, their energies agreed within 0.13 meV per atom in nine of ten, but about one magnetic run in fifty ended in another state."}}, "run_times": {"relaxation_and_ground_state": ["The learned potential PET-MAD, first guess at the structure, which DFT may not use (15 atoms): 13 s on 4 vCPUs (Intel Xeon).", "r²SCAN+rVV10 single point, 3 runs (15 atoms): from 9 s (16 k-points) to 19 s (108 k-points) on 4 vCPUs (Intel Xeon), summing to 47 s.", "r²SCAN+rVV10 relaxation (15 atoms, 25 k-points, 5 steps): 5 s on 16 vCPUs (AMD EPYC).", "r²SCAN+rVV10 single point with band energies, 2 runs (15 atoms, 25 k-points): 3 s (bands at 20 k-points) and 8 s (bands at 29 k-points) on 16 vCPUs.", "r²SCAN+rVV10 single point with band energies, 2 runs (15 atoms, 25 k-points, bands at 15 k-points): 20 s each on 4 vCPUs (Intel Xeon).", "r²SCAN+rVV10+SOC single point with band energies (15 atoms, 16 k-points, bands at 10 k-points): 19 s on 16 vCPUs (Intel Xeon).", "Together these used 16 vCPU-minutes."]}}